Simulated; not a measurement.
{"property": "how strain changes a point defect's energies", "host": "B2 RuAl", "formula": "RuAl", "defect": "Ru on a site of Al", "symbol": "Ru_Al", "method": "Plane-wave PAW DFT, in a supercell of 128 sites with 6×6×6 k-points, Methfessel–Paxton smearing of 0.2 eV and the defect's own symmetry, at 0 K and without vibrations, dispersion or spin–orbit coupling. It started on that site and was rattled and relaxed, and no other site was searched. PBEsol relaxed the atoms to 0.005 eV/Å without strain, and to 0.01 at each strain of the series. r²SCAN and RPBE each moved the atoms again, without strain. Each method has its own lattice and elastic constants, and its cutoff's middle is 390 eV in PBEsol, 450 eV in r²SCAN and 390 eV in RPBE. Each relaxed cell was searched for lower electronic states of that symmetry. A strained one starts from the unstrained structure and magnetic order, so another form may come lower under strain. Dipoles come from the stress less the perfect supercell's, averaged over the defect's own symmetry.", "known_error": "On about 4×4×4 k-points the main method (PBEsol, or RPBE in Fe, Co and Ni) missed 63 measured volumes of solutes and vacancies in elemental metals by just over 25% of their mean size on average, with every clear sign right, which narrowly fails a mark that was set beforehand. It was worst in iron and for both vacancies that were checked, whose contractions came out about twice the measured ones. No compound was checked. The series' departures from straight lines depend on the k-mesh, and are unsure.", "definitions": "Strain and stress are positive in tension. The conventional cell's a lies along x and its b in the plane of x and y, and tensors are listed as xx, yy, zz, yz, xz and xy. The elastic dipole is minus the formation energy's slope in the strain, with the atoms' chemical potentials fixed. The relaxation volume is that energy's slope in the pressure, where 1 Å³ is 6.24 meV/GPa. It's the crystal's change of volume at a fixed number of sites. An atom's listed neighbours are only its nearest, and may leave out bonds that are over about a tenth longer. Under biaxial strain the crystal is a film on the named plane with a free face, and under uniaxial stress a bar along the named direction with free sides, both by linear elasticity.", "notes": ["In PBEsol the search for lower electronic states lowered the defect by 0.13 eV, and the values are for that lower state."], "host_crystal": {"space_group": "Pm-3m", "a_b_c_Å": {"PBEsol": [2.976, 2.976, 2.976], "r²SCAN": [2.983, 2.983, 2.983], "RPBE": [3.021, 3.021, 3.021]}, "volume_per_atom_Å3": {"PBEsol": 13.18, "r²SCAN": 13.27, "RPBE": 13.79}, "bulk_modulus_GPa": {"PBEsol": 219, "r²SCAN": 221, "RPBE": 194}, "elastic_constants_in_PBEsol_GPa": {"C11": 337, "C12": 160, "C44": 136}}, "structure_in_PBEsol": {"point_group_within_0.04_Å": "m-3m", "in_words": "One Ru has 8 Ru at 2.59 Å, and lies on a site of Al, which in the perfect crystal has 8 neighbours at a mean 2.58 Å. The largest moments, in μB, are 1.20 on Ru.", "nearest_atoms_Å": ["Ru 0.00 0.00 0.00", "Ru -1.50 -1.50 -1.50", "Ru -1.50 -1.50 1.50", "Ru 1.50 -1.50 -1.50", "Ru 1.50 -1.50 1.50", "Ru -1.50 1.50 -1.50", "Ru 1.50 1.50 -1.50", "Ru -1.50 1.50 1.50", "Ru 1.50 1.50 1.50"]}, "change_in_the_cell's_moment_μB": {"PBEsol": 2.1, "r²SCAN": 3.1, "RPBE": 2.3}, "Bader_charges_and_volumes_in_PBEsol": "Ru -0.01 e and 13.9 Å³; the perfect host's Al +1.95 e and 5.3 Å³; the perfect host's Ru -1.95 e and 21.1 Å³", "elastic_dipole_eV": {"PBEsol": [2.6, 2.6, 2.6, 0.0, 0.0, 0.0], "r²SCAN": [3.4, 3.4, 3.4, 0.0, 0.0, 0.0], "RPBE": [2.6, 2.6, 2.6, 0.0, 0.0, 0.0]}, "relaxation_volume_Å3": {"PBEsol": 1.9, "r²SCAN": 2.4, "RPBE": 2.2}, "slopes_of_the_formation_energy": {"meV_per_%_of_biaxial_strain": {"(0 0 1)": {"PBEsol": -27, "r²SCAN": -36, "RPBE": -28}}, "meV_per_%_of_strain_under_uniaxial_stress": {"[1 0 0]": {"PBEsol": -9, "r²SCAN": -12, "RPBE": -10}}}, "agreement_of_the_methods": "Each of the defect's volumes and slopes has 3 methods. Of the 3 that aren't close to zero, they agree on every sign, and their range is a median 25% of the largest size.", "series_in_PBEsol": {"hydrostatic_pressure": {"volume_change_%": [-1.5, 0.0, 1.5], "pressure_GPa": [3.41, 0.0, -3.17], "defect": {"change_in_formation_energy_meV": [41, 0, -36], "mean_distance_from_Ru_to_its_8_nearest_Ru_Å": [2.578, 2.589, 2.6]}}, "biaxial_strain_on_(0 0 1)": {"strain_%": [-2.0, -1.0, 0.0, 1.0, 2.0], "stress_GPa": [-7.35, -3.56, 0.0, 3.35, 6.53], "volume_change_per_unit_strain": 1.05, "defect": {"change_in_formation_energy_meV": [53, 27, 0, -27, -51], "mean_distance_from_Ru_to_its_8_nearest_Ru_Å": [2.574, 2.581, 2.589, 2.597, 2.605]}}, "uniaxial_stress_along_[1 0 0]": {"strain_%": [-1.0, 0.0, 1.0], "stress_GPa": [-2.4, 0.0, 2.28], "volume_change_per_unit_strain": 0.36, "defect": {"change_in_formation_energy_meV": [9, 0, -10], "mean_distance_from_Ru_to_its_8_nearest_Ru_Å": [2.586, 2.589, 2.592]}}}, "run_times": ["PBEsol relaxation, in the DFT code (128 atoms): 31 s on 32 vCPUs (AMD EPYC).", "PBEsol relaxation and search for lower states of the perfect supercell, in the DFT code (128 atoms): 69 s on 32 vCPUs (AMD EPYC).", "PBEsol relaxation and search for lower states, in the DFT code (128 atoms): 270 s on 32 vCPUs (AMD EPYC).", "PBEsol relaxations and searches for lower states under strain of the perfect supercell, in the DFT code, 3 runs (128 atoms): 167 to 805 s each on 32 vCPUs (AMD EPYC).", "PBEsol relaxations and searches for lower states under strain, in the DFT code, 3 runs (128 atoms): 248 to 1,239 s each on 32 vCPUs (AMD EPYC).", "r²SCAN relaxation and search for lower states of the perfect supercell, in the DFT code (128 atoms): 114 s on 32 vCPUs (AMD EPYC).", "r²SCAN relaxation and search for lower states, in the DFT code (128 atoms): 199 s on 32 vCPUs (AMD EPYC).", "RPBE relaxation and search for lower states of the perfect supercell, in the DFT code (128 atoms): 80 s on 32 vCPUs (AMD EPYC).", "RPBE relaxation and search for lower states, in the DFT code (128 atoms): 146 s on 32 vCPUs (AMD EPYC)."]}